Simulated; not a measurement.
{"formula": "Cs3Nb2AsSe11", "space_group": "Cc", "property": "refractive index and optical absorption", "method": {"name": "r²SCAN+rVV10 by independent particles, moved to HSE06's gap, without excitons, local fields, phonons or spin–orbit coupling", "program": "dft", "known_error": "In our tests on 54 crystals with direct gaps over 1.2 eV, it missed the refractive index measured below the gap by 3% on average, while Abbe numbers were about a quarter too high, and absorption near the edge was often only half the measured."}, "notes": ["The onsets share the error of HSE06's gap. In our tests on 150 semiconductors to which it gave 1 to 4 eV, HSE06 missed the measured gap by 0.3 eV on average, and was up to about 1 eV too narrow in ionic ones.", "Coordinates of k are in the reciprocal axes of the conventional cell.", "The remaining notes are on the crystal's structure and ground state.", "The gap in r²SCAN+rVV10 is typically 20 to 30% too narrow, by our tests."], "caution": "Some of these results are doubtful; see the notes after them.", "values": {"refractive_index_at_long_wavelengths": 2.63, "electronic_permittivity": 6.96, "refractive_index_at_589_nm": 3.12, "refractive_index_at_589_nm_by_polarisation": {"along b": 2.85, "at 39° from c": 3.0, "at 30° from a": 3.49}, "birefringence_at_long_wavelengths": 0.376, "birefringence_at_589_nm": 0.639, "abbe_number": null, "onset_of_direct_absorption_at_1_per_μm_eV": 2.05, "onset_above_band_gap_eV": 0.12, "onset_of_direct_absorption_at_10_per_μm_eV": 2.1, "direct_absorption_at_589_nm_per_μm": 9.8, "efficiency_of_an_ideal_solar_cell_0.5_μm_thick_by_direct_absorption_percent": 20.1}, "structure": {"cell": {"a": 15.275, "b": 13.748, "c": 10.223, "beta": 98.51}, "sites": [["Cs", "4a", 0, 0.0682, 0], ["Cs", "4a", 0.1064, 0.4217, 0.7595], ["Cs", "4a", 0.2501, 0.0761, 0.6695], ["Nb", "4a", 0.1967, 0.2325, 0.2742], ["Nb", "4a", 0.3784, 0.2998, 0.0877], ["As", "4a", 0.4628, 0.1658, 0.8279], ["Se", "4a", 0.0268, 0.1659, 0.6712], ["Se", "4a", 0.0874, 0.31, 0.0856], ["Se", "4a", 0.1132, 0.3379, 0.4324], ["Se", "4a", 0.1305, 0.0868, 0.3299], ["Se", "4a", 0.2024, 0.2122, 0.0195], ["Se", "4a", 0.2929, 0.4608, 0.029], ["Se", "4a", 0.3005, 0.4055, 0.2478], ["Se", "4a", 0.3229, 0.2586, 0.4736], ["Se", "4a", 0.3638, 0.1716, 0.2918], ["Se", "4a", 0.3907, 0.1115, 0.013], ["Se", "4a", 0.3954, 0.3221, 0.8352]], "relaxed_in": "r²SCAN+rVV10", "starting_structure": "a measured one from the Crystallography Open Database"}, "ground_state": {"method": "r²SCAN+rVV10", "program": "dft", "energy_above_hull_meV_per_atom": 0, "magnetic_order": "none"}, "notes_on_the_results": {"notes": ["Every transition is moved up by 0.53 eV, which makes the least direct gap 2.05 eV, as in HSE06. The band gap in HSE06 is 1.94 eV, and without phonons nothing is absorbed between the two.", "The transition across r²SCAN+rVV10's least direct gap, at a point near k = (0.74, 0.11, −0.54), is weak: its Kane energy 2|p|²/m is 0.23 eV, as a mean over polarisations. The first transition at that point whose mean Kane energy is 1 eV or more lies 0.85 eV higher. But absorption is strong just above that gap, so the transition across the least direct gap doesn't describe the edge.", "Some polarisation reaches 1 per μm at 2.05 eV, and at 2.19 eV all of them do, a spread of 0.13 eV. The first polarisation lies at 36° from c and the last along b, 90° apart.", "Up to 9 eV, the mean ε₂, smoothed by 0.1 eV, has peaks of 7.6 at 3.7 eV, 7.3 at 4.8 eV and 5.4 at 6.6 eV.", "Light of 589 nm lies above the direct gap, so the index there is the real part of a complex one, which we haven't tested and which can change fast with the wavelength. The mean index rises by 0.3094 from 656 to 486 nm, for an Abbe number of 6.7, which doesn't count, since the crystal absorbs at or near those wavelengths.", "The mean indices, the absorption, its onsets and the efficiency are from n and k averaged over the three principal polarisations, whose permittivities are the eigenvalues of the complex tensor. The electronic permittivity is the mean of those eigenvalues in the static limit, and so needn't be the mean index squared. At 589 nm the three polarisations have indices of 2.85, 3.01 and 3.50, and coefficients 4πk/λ of 0.65, 1.5 and 27 per μm. The onsets that are given for single polarisations are for linear ones, which needn't be these. Where the polarisations differ much, a real film or powder can be far from their mean, depending on its grains' size and orientation.", "Sunlight (AM1.5G) offers 16.0 mA/cm² above the band gap of 1.94 eV, of which a film 500 nm thick on a mirror, with no reflection at its front, absorbs 13.4 by direct transitions. With only the radiative loss of a perfect absorber with that gap, a film's efficiency would be 20.1%."]}, "run_times": {"this_property": ["HSE06 single point with band energies (34 atoms, 9 k-points, bands at 7 k-points): 1.9 min on 32 vCPUs (AMD EPYC).", "r²SCAN+rVV10 single point with independent-particle optics, 2 runs (34 atoms, 18 k-points): 1.9 min (1 k-point for the optics, 85 empty bands) and 14 min (204 empty bands, k·p interpolation between the k-points) on 16 vCPUs.", "Together these used 5.3 vCPU-hours."]}}